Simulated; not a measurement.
{"formula": "CuZn2SnSe4", "space_group": "I-42m", "property": "optical response and colour of a metal", "method": {"name": "r²SCAN+rVV10", "program": "dft", "known_error": "In our tests on 21 metals, its reflectance near 633 nm missed the measured one by 4 percentage points in the median, but by 19 to 28 in copper, TiN and AuAl₂, and in an earlier test by 38 in VN."}, "notes": ["The spectrum is that of independent particles, without local fields or spin–orbit coupling. The free electrons' damping isn't calculated, but taken as 0.1 eV. The transitions between bands are smeared by 0.1 eV, and their lifetimes, which would smooth peaks and dips, are left out.", "A reflectance is a flat surface's at normal incidence, and the colour is that of its mirror reflection in daylight. They and ε are means over polarisations. The film is free-standing and has that mean ε, and the sunlight is AM1.5G. The sphere is far smaller than the wavelength, and a value for a range is a mean over photon energy. The dip is the lowest clear local minimum from 390 to 750 nm, and its place is only rough.", "The lowest plasmon is taken as the first energy at which ε₁ rises through zero with an ε₂ under 2, or under 5 if that zero is sharp. The strongest peak of energy loss can lie far higher."], "structure": {"cell": {"a": 5.761, "c": 11.641}, "sites": [["Cu", "2a", 0, 0, 0], ["Zn", "4d", 0, 0.5, 0.25], ["Sn", "2b", 0, 0, 0.5], ["Se", "8i", 0.2237, 0.2237, 0.1322]], "relaxed_in": "r²SCAN+rVV10", "starting_structure": "a calculated one from the Alexandria database"}, "values": {"unscreened_plasma_energy_of_free_electrons_eV": 2.1, "least_unscreened_plasma_energy_over_polarisations_eV": 1.09, "polarisation_of_plasmon_and_onset": "across c", "lowest_plasmon_eV": 0.72, "interband_onset_eV": 0.87, "width_of_clear_window_above_plasmon_eV": 0.14, "reflectance_percent": {"450 nm": 27, "550 nm": 23, "633 nm": 26, "650 nm": 27}, "permittivity_at_633_nm": {"ε1": 5.6, "ε2": 5.4}, "dip_in_reflectance": {"wavelength_nm": 590, "reflectance_percent": 20}, "interband_ε2": {"0.5 eV": 0.0, "0.75 eV": 0.07, "1 eV": 3.0, "1.25 eV": 3.6, "1.5 eV": 3.3, "2 eV": 4.6, "3 eV": 5.3, "5 eV": 7.9}, "colour_CIELAB": {"L*": 55, "a*": 1, "b*": -6, "C*": 6}, "sunlight_absorbed_by_an_opaque_piece_percent": 73, "daylight_through_a_10_nm_film_percent": 67, "width_of_hyperbolic_range_eV": 0.28, "absorption_of_a_small_sphere_in_water_um2_per_um3": {"400 to 700 nm": 7.5, "700 to 1350 nm": 4.2}, "mean_interband_ε2_from_800_to_2500_nm": 2.1}, "ground_state": {"method": "r²SCAN+rVV10", "program": "dft", "energy_above_hull_meV_per_atom": 106, "magnetic_order": "none"}, "notes_on_the_results": {"notes": ["The free electrons' plasma energy is 2.10 eV (2.4 across c and 1.1 along c). The plasmon is given for light polarised across c, where the crystal conducts best. With the transitions between bands, the lowest plasmon lies at 0.72 eV, where that polarisation's ε₁ rises through zero and ε₂, with the free electrons' part, is 1.6. By axis, the lowest plasmons are: 0.72 eV across c and none under 8 eV (a zero at 0.34 eV is too damped) along c.", "Up to 8 eV, the mean ε₂ of the transitions between bands has local peaks of 5.7 at 1.8 eV, 8.1 at 3.5 eV and 12 at 5.6 eV. For light polarised across c, the ε₂ of the transitions between bands first reaches 1 at 0.87 eV. It stays under 1 from the plasmon up to 0.87 eV, which is a clear window of 0.14 eV.", "At 633 nm, depending on the polarisation, it reflects 24% across c and 29% along c, a contrast of 5 points.", "Between 0.5 and 5 eV, a small sphere of it in water absorbs with its most prominent peak at 0.65 eV, where its cross-section for each volume is 21 μm² per μm³ and ε is −3.1 + 2.1i for the polarisation that absorbs most. The sphere's plasmon needs ε₁ near −3.5 and a small ε₂.", "From 0.39 eV to 0.67 eV the crystal is hyperbolic: ε₁ is negative for one polarisation and positive for another, and in both larger in size than ε₂. The loss matters least at 0.44 eV, where ε is −19 + 6.7i across c and 3.8 + 1.3i along c. Its lower end is set by the positive ε₁, and just beyond it ε is 1.9 + 2.0i along c. Its upper end is set by the negative ε₁, and just beyond it ε is −1.8 + 1.9i across c."]}, "run_times": {"this_property": ["r²SCAN+rVV10 single point with independent-particle optics (8 atoms, 392 k-points, 196-point k-mesh for the optics, 116 bands, k·p interpolation between the k-points): 87 s on 4 vCPUs (Intel Xeon)."]}}